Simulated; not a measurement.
{"formula": "BaSrCdSb2", "space_group": "Cmc2_1", "property": "electric field gradients and quadrupole couplings", "method": {"name": "r²SCAN+rVV10", "program": "dft", "known_error": "In our tests on 74 crystals, 83 quadrupole couplings of various elements lay typically 10% from the measured ones, and within 25% four times in five, though small ones can be far off."}, "notes": ["The gradients are for atoms at rest. Vzz is the tensor's principal value of largest size. A coupling is the size of eQVzz/h, for the isotope's tabulated quadrupole moment Q (Stone, IAEA, INDC(NDS)-0833, 2021). A site's number counts its element's sites in the structure's order.", "Spin–orbit coupling is left out, which can move the gradients at and beside Sb. In our tests it moved some heavy elements' by next to nothing, and Bi's in Bi₂Se₃ by over half.", "The remaining notes are on the crystal's structure and ground state.", "Without spin–orbit coupling, a narrow gap in r²SCAN+rVV10 of a compound of Sb, Te, Hg or Tl can be too wide as well as too narrow.", "With spin–orbit coupling a gap in r²SCAN+rVV10 is usually too narrow, so it needn't be nearer the real one than the gap without."], "caution": "Some of these results are doubtful; see the notes after them.", "structure": {"cell": {"a": 4.838, "b": 18.601, "c": 7.778}, "sites": [["Ba", "4a", 0, 0.2018, 0], ["Sr", "4a", 0, 0.023, 0.3094], ["Cd", "4a", 0, 0.4074, 0.1481], ["Sb", "4a", 0, 0.1669, 0.5499], ["Sb", "4a", 0, 0.4379, 0.5252]], "relaxed_in": "r²SCAN+rVV10", "starting_structure": "a calculated one, made by putting other elements into a structure from the Materials Project or the Crystallography Open Database and relaxing it with the learned potential PET-OMat"}, "values": {"sites": {"Ba": {"Vzz_1e21_V_per_m2": 5.42, "asymmetry": 0.24, "isotope": "137Ba", "quadrupole_coupling_size_MHz": 30.9, "highest_NQR_line_MHz": 15.6}, "Sr": {"Vzz_1e21_V_per_m2": 2.49, "asymmetry": 0.17, "isotope": "87Sr", "quadrupole_coupling_size_MHz": 18.4, "highest_NQR_line_MHz": 3.05}, "Cd": {"Vzz_1e21_V_per_m2": 4.34, "asymmetry": 0.84}, "Sb1": {"Vzz_1e21_V_per_m2": -18.4, "asymmetry": 0.46, "Vzz_axis": "at 84° to its shortest bond (to Cd)", "isotope": "121Sb", "quadrupole_coupling_size_MHz": 241, "highest_NQR_line_MHz": 69.6}, "Sb2": {"Vzz_1e21_V_per_m2": 17.6, "asymmetry": 0.83, "Vzz_axis": "at 36° to its shortest bond (to Cd)", "isotope": "121Sb", "quadrupole_coupling_size_MHz": 232, "highest_NQR_line_MHz": 63.0}}}, "ground_state": {"method": "r²SCAN+rVV10", "program": "dft", "energy_above_hull_meV_per_atom": 0, "magnetic_order": "none"}, "notes_on_the_results": {"notes": ["By Löwdin's projections, Sb1's p orbital along the axis of Vzz holds 1.47 electrons, and the two across it 1.36 each on average; Sb2's p orbital along the axis of Vzz holds 1.32 electrons, and the two across it 1.40 each on average. These counts move charge from anions to cations, so they compare only between sites with like neighbours, and to about 0.03 electron. In our tests an imbalance of under 0.2 electron followed the gradient poorly.", "Where the asymmetry is near 1, Vzz's sign and axis say little."]}, "run_times": {"this_property": ["r²SCAN+rVV10 single point with electric field gradients (10 atoms, 144 k-points): 59 s on 4 vCPUs (Intel Xeon).", "r²SCAN+rVV10 single point (10 atoms, 144 k-points): 69 s on 4 vCPUs (Intel Xeon).", "Together these used 8.5 vCPU-minutes."]}}